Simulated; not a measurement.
{"formula": "ZrCo", "space_group": "Pnma", "property": "electric field gradients and quadrupole couplings", "method": {"name": "r²SCAN", "program": "dft", "known_error": "In our tests on 74 crystals, none a known magnet or with a U, 83 quadrupole couplings lay typically 10% from the measured ones, but small ones can be far off, and in four salts with nearly degenerate d orbitals Fe's Mössbauer splittings were mostly 1.6 to 3 times too large."}, "notes": ["The gradients are for atoms at rest. Vzz is the tensor's principal value of largest size. A coupling is the size of eQVzz/h, for the isotope's tabulated quadrupole moment Q (Stone, IAEA, INDC(NDS)-0833, 2021).", "The gradients are those of the magnetic state, whose order, uneven filling of the orbitals or slight distortion can give a site a gradient or an asymmetry that the structure's symmetry forbids. Where it makes a site's atoms differ, the largest is given. An NQR line leaves out the hyperfine field of that order, which would split it.", "The remaining notes are on the crystal's structure and ground state.", "r²SCAN puts the magnetic metals Cr, Fe and Co too low in energy beside many of their compounds, so one that has been made can seem unstable, most of all where that element is among its competing phases.", "r²SCAN can give a metal moments that are too large, or that the real one lacks, and can choose the wrong order."], "caution": "Some of these results are doubtful; see the notes after them.", "structure": {"cell": {"a": 6.05, "b": 4.295, "c": 5.013}, "sites": [["Zr", "4c", 0.1768, 0.25, 0.137], ["Co", "4c", 0.0459, 0.25, 0.6557]], "relaxed_in": "r²SCAN", "starting_structure": "a calculated one from the Open Quantum Materials Database"}, "values": {"sites": {"Zr": {"Vzz_1e21_V_per_m2": 5.47, "asymmetry": 0.02, "isotope": "91Zr", "quadrupole_coupling_size_MHz": 23.3, "highest_NQR_line_MHz": 6.99}, "Co": {"Vzz_1e21_V_per_m2": -3.54, "asymmetry": 0.55, "Vzz_axis": "along b", "isotope": "59Co", "quadrupole_coupling_size_MHz": 36.0, "highest_NQR_line_MHz": 7.46}}}, "ground_state": {"method": "r²SCAN", "program": "dft", "energy_above_hull_meV_per_atom": 123, "magnetic_order": "antiferromagnetic"}, "notes_on_the_results": {"notes": ["By Löwdin's projections, Co's d orbitals hold 7.91 electrons, and dxy + dx²−y² − (dxz + dyz)/2 − dz² is +0.04, with z along the axis of Vzz. These counts move charge from anions to cations, so they compare only between sites with like neighbours, and to about 0.03 electron. A positive imbalance makes Vzz more positive, but uneven p orbitals, which aren't counted, often outweigh it.", "At Zr, a coarser mesh of k-points may change the gradient by up to a quarter, or by 0.04 × 10²¹ V/m² where it is small.", "The remaining notes are on the crystal's structure and ground state.", "The crystal lies 123 meV per atom above another structure of this formula, a measured one (COD 1524036) in space group Pm-3m."]}, "run_times": {"this_property": ["r²SCAN single point with electric field gradients, 2 runs (8 atoms, spin-polarised): 2.5 min (1,440 k-points) and 4.9 min (3,024 k-points) on 16 vCPUs (AMD EPYC).", "r²SCAN single point (8 atoms, 672 k-points, spin-polarised): 86 s on 16 vCPUs (AMD EPYC).", "Together these used 2.4 vCPU-hours."]}}